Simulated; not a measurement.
{"formula": "Y3Al5O12", "space_group": "Ia-3d", "property": "a dopant's or impurity's charge states, levels and formation energy", "of": {"defect": "Nb on Al's site", "site": ["Al", "16a", 0, 0, 0]}, "series": ["Guests on Al's site in Y3Al5O12 (Ia-3d)", "Nb on Al's site in different crystals"], "results": {"r²SCAN": {"method": {"name": "r²SCAN supercell at one k-point, searched from several starting structures in PBEsol, corrected for its size, and set against HSE06's band edges, with the energies of the states that are stable or nearly so from a larger supercell of 160 atoms", "program": "VASP 6.6.1 for the supercells and the alignment of the band edges, and our DFT code for the host's permittivities, gap in HSE06 and competing phases, with our own scripts for the search, the relaxations and the size correction", "known_error": "As it's run here, against 33 measured levels of 4d and 5d metals on a site (21 in Si or Ge), this method was 0.18 eV off on average, or 14% of the gap (35% at worst), and mostly too high, where guessing mid-gap is 26% off. Any that it didn't find in the gap (5) count as at its edge. That passed our mark. The tests of the method as it's run here weren't blind: the calculation, and our rules for which values count, were refined after results on those cases had been seen, though nothing was fitted to them. Formation energies were checked only for 8 interstitial 3d metals in Si, and were 0.43 eV (16%) from measured ones on average, and mostly too low.", "formation_energies": "They are VASP's, all lowered by 0.07 eV, which is our DFT code's difference from it on single points at a charge of +2, each with its own elements. That is because VASP's PAW files here are lighter."}, "values": {"host_band_gap_in_HSE06_eV": 6.25, "stable_charges": [2, 1, 0, -1, -2], "transition_levels": [{"charges": "+2/+1", "above_valence_band_eV": 3.94, "below_conduction_band_eV": 2.32}, {"charges": "+1/0", "above_valence_band_eV": 4.86, "below_conduction_band_eV": 1.4}, {"charges": "0/-1", "above_valence_band_eV": 5.67, "below_conduction_band_eV": 0.58}, {"charges": "-1/-2", "above_valence_band_eV": 6.17, "below_conduction_band_eV": 0.08}], "formation_energy_with_fermi_level_at_valence_band_top_eV": {"+2": -6.79, "+1": -2.85, "0": 2.0, "-1": 7.68, "-2": 13.85}, "formation_energy_with_fermi_level_in_mid_gap_eV": -0.53, "growth_for_these_energies": {"favours_the_defect": "most", "chemical_potentials_from_elements_at_0_K_eV": {"Nb": -0.4, "Al": -2.08}, "in_equilibrium_with": ["solid YNb₃O₆ (structure from our own calculations)", "solid YNbO₃ (structure from our own calculations)"]}, "unpaired_electrons": {"+2": 0, "+1": 1, "0": 2, "-1": 3, "-2": 2}}, "bader_charges": {"method": "Bader's partition of r²SCAN's density in our DFT code, on VASP's structures and spins, in units of e. They are usually much smaller than formal charges.", "by_the_cell's_charge": {"+2": {"guest": 2.94, "atom_that_it_replaces": 2.61, "nearest_neighbours": [{"element": "O", "count": 6, "mean_charge": -1.46, "in_the_perfect_crystal": -1.64}]}, "+1": {"guest": 2.52, "atom_that_it_replaces": 2.61, "nearest_neighbours": [{"element": "O", "count": 6, "mean_charge": -1.51, "in_the_perfect_crystal": -1.64}]}, "0": {"guest": 2.05, "atom_that_it_replaces": 2.61, "nearest_neighbours": [{"element": "O", "count": 6, "mean_charge": -1.55, "in_the_perfect_crystal": -1.64}]}, "−1": {"guest": 1.69, "atom_that_it_replaces": 2.61, "nearest_neighbours": [{"element": "O", "count": 6, "mean_charge": -1.57, "in_the_perfect_crystal": -1.64}]}, "−2": {"guest": 1.45, "atom_that_it_replaces": 2.61, "nearest_neighbours": [{"element": "O", "count": 6, "mean_charge": -1.57, "in_the_perfect_crystal": -1.64}]}}}, "second_code": {"method": "Our DFT code repeated the stable states in r²SCAN as single points on VASP's structures and spins, with its own PAW files and its own energies of the elements. It then searched each for a lower electronic state, with the spin free and the atoms held. The structures, the band edges, any change in a larger supercell and any hydrogen-like estimate are taken from the first calculation, so those aren't checked.", "levels_above_valence_band": {"(+2/+1)": {"VASP_eV": 3.94, "dft_eV": 3.94, "difference_as_percent_of_the_gap": 0.1}, "(+1/0)": {"VASP_eV": 4.86, "dft_eV": 4.86, "difference_as_percent_of_the_gap": 0.0}, "(0/−1)": {"VASP_eV": 5.67, "dft_eV": 5.67, "difference_as_percent_of_the_gap": -0.1}, "(−1/−2)": {"VASP_eV": 6.17, "dft_eV": 6.14, "difference_as_percent_of_the_gap": -0.5}}, "formation_energy_from_the_elements_in_mid_gap": {"VASP_eV": 1.22, "dft_eV": 1.15, "difference_as_percent": -5.8}, "search_by_charge": {"+2": "It found no state more than 0.05 eV lower.", "+1": "It found no state more than 0.05 eV lower.", "0": "It found no state more than 0.05 eV lower.", "−1": "It found no state more than 0.05 eV lower.", "−2": "It found no state more than 0.05 eV lower."}}, "g0w0": {"method": "Our DFT code ran G₀W₀ from r²SCAN, without spin–orbit coupling, on the host's own cell, with a k-mesh of 2×2×2, and on the defect's closed shells, with the supercell's 80 sites and one k-point. A closed shell's quasiparticle gives the level with the atoms held, and our own code corrects that for the cell's size, taking its charge as a point. VASP's energy of the relaxation that follows is added where an electron leaves, and subtracted where one arrives. A level that takes several electrons at once is the mean of its steps. These levels weren't converged in the cell's size or checked against measurements, and a d or f level can depend strongly on the functional from which G₀W₀ starts.", "host's_gap_eV": 7.38, "levels": {"(+2/+1)": {"r²SCAN's_level_as_percent_of_HSE06's_gap": 63, "G₀W₀'s_level_above_its_valence_band_eV": 4.21, "as_percent_of_its_gap": 57, "steps": [{"from_charge": 2, "to_charge": 1, "G₀W₀'s_level_with_the_atoms_held_eV": 5.3, "r²SCAN's_relaxation_energy_eV": 1.08, "change_in_a_larger_supercell_eV": -0.01}]}}}}, "HSE06": {"method": {"name": "HSE06 supercell at one k-point, with the atoms relaxed from where r²SCAN left them after a search in PBEsol, and corrected for its size, with r²SCAN's changes of energy in a larger supercell of 160 atoms", "program": "Our DFT code, after the semilocal runs in VASP 6.6.1, with our own scripts for the search, the relaxations and the size correction", "known_error": "As it's run here, against 33 measured levels of 4d and 5d metals on a site (21 in Si or Ge), this method was 0.12 eV off on average, or 10% of the gap (32% at worst), and mostly too high, where guessing mid-gap is 26% off. Any that it didn't find in the gap (6) count as at its edge. That passed our mark. The tests of the method as it's run here weren't blind: the calculation, and our rules for which values count, were refined after results on those cases had been seen, though nothing was fitted to them."}, "values": {"host_band_gap_eV": 6.28, "stable_charges": [2, 1, 0, -1, -2], "transition_levels": [{"charges": "+2/+1", "above_valence_band_eV": 3.75, "below_conduction_band_eV": 2.53}, {"charges": "+1/0", "above_valence_band_eV": 4.79, "below_conduction_band_eV": 1.5}, {"charges": "0/-1", "above_valence_band_eV": 5.75, "below_conduction_band_eV": 0.54}, {"charges": "-1/-2", "above_valence_band_eV": 6.21, "below_conduction_band_eV": 0.07}], "capture_of_a_carrier": {"charge_before": 1, "captures": "hole", "zero_phonon_line_eV": 3.75, "relaxation_energy_eV": 1.16, "mean_phonon_energy_meV": 85, "huang_rhys_factor": 13.7, "classical_barrier_to_nonradiative_capture_eV": 1.45, "emission_peak_if_radiative_eV": 2.59, "emission_width_at_300_K_eV": 0.77}}}, "DD-RSH-CAM": {"method": {"name": "DD-RSH-CAM supercell at one k-point, with the atoms relaxed from where r²SCAN left them after a search in PBEsol, and corrected for its size, with r²SCAN's changes of energy in a larger supercell of 160 atoms", "program": "Our DFT code, after the semilocal runs in VASP 6.6.1, with our own scripts for the search, the relaxations and the size correction", "known_error": "As it's run here, against 31 measured levels of 4d and 5d metals on a site (21 in Si or Ge), this method was 0.17 eV off on average, or 13% of the gap (32% at worst), and mostly too high, where guessing mid-gap is 25% off. Any that it didn't find in the gap (6) count as at its edge. That passed our mark. It gave no value for 2 more. The tests of the method as it's run here weren't blind: the calculation, and our rules for which values count, were refined after results on those cases had been seen, though nothing was fitted to them."}, "values": {"host_band_gap_eV": 8.08, "stable_charges": [2, 1, 0, -1, -2], "transition_levels": [{"charges": "+2/+1", "above_valence_band_eV": 4.75, "below_conduction_band_eV": 3.33}, {"charges": "+1/0", "above_valence_band_eV": 5.89, "below_conduction_band_eV": 2.19}, {"charges": "0/-1", "above_valence_band_eV": 6.94, "below_conduction_band_eV": 1.14}, {"charges": "-1/-2", "above_valence_band_eV": 7.6, "below_conduction_band_eV": 0.48}], "capture_of_a_carrier": {"charge_before": 1, "captures": "hole", "zero_phonon_line_eV": 4.75, "relaxation_energy_eV": 1.24, "mean_phonon_energy_meV": 88, "huang_rhys_factor": 14.1, "classical_barrier_to_nonradiative_capture_eV": 2.49, "emission_peak_if_radiative_eV": 3.51, "emission_width_at_300_K_eV": 0.8}}}}, "formation_energy_from_the_elements_in_mid_gap": {"about": "The guest comes from its element at 0 K, and any atom that it replaces returns to its own, so no compound limits their chemical potentials. The Fermi level is in the middle of HSE06's gap, and each method has its own lowest charge there. The elements have r²SCAN's structures and magnetic orders in each method, but for weak moments and moves worth under 0.05 eV, and any change that r²SCAN found in a larger supercell is added in each. Unless it's noted otherwise, the r²SCAN and rev-vdW-DF2 values are VASP's, shifted by our DFT code's difference from it on single points in r²SCAN. The HSE06 value comes from the same code and supercells as its levels, with no dispersion forces. The rev-vdW-DF2 value comes from single points in VASP on r²SCAN's structures and spins, at each charge within 0.5 eV of the lowest in r²SCAN. HSE06's and rev-vdW-DF2's formation energies haven't been checked against measurements. HSE06's value rests on elemental Nb, and a hybrid is poorly suited to a metal with partly filled d bands.", "r²SCAN": {"program": "VASP, shifted towards our DFT code", "charge": 2, "energy_eV": 1.15}, "HSE06": {"program": "our DFT code", "charge": 2, "energy_eV": 1.11, "by_charge_with_fermi_level_at_valence_band_top_eV": {"+2": -5.17, "+1": -1.42, "0": 3.37, "−1": 9.12, "−2": 15.33}}, "rev-vdW-DF2": {"program": "VASP, shifted towards our DFT code", "charge": 2, "energy_eV": 1.31}, "agreement": {"on_the_sign": "they agree", "spread_eV": 0.2, "spread_as_percent_of_the_mean_size": 17}}, "explaining_quantities": {"about": "These are for the first supercell, and the charges that came out stable, except those whose energy is only an estimate. Each functional relaxes from the last one's structure, and stops once it's predicted to gain under 8 meV more (16 in r²SCAN, after its first step), so distances may be a few hundredths of an Å off its own minimum, or still the last one's. One k-point can split bonds that should be equal, by as much as 6% for a soft centre in a narrow gap, and so a splitting of that size doesn't show a real distortion. A guest's move off its site may be false too. Orbitals are Kohn–Sham ones at the supercell's one k-point, which misses the band edges, and count from that functional's own valence-band top with no correction for the cell's charge, so they aren't transition levels. The nearest atoms needn't all be bonded.", "host_band_edges_on_r²SCAN's_structure_with_the_mean_potentials_aligned": {"r²SCAN": {"valence_band_top_eV": 0.0, "conduction_band_bottom_eV": 5.12}, "HSE06": {"valence_band_top_eV": -0.83, "conduction_band_bottom_eV": 5.42}}, "host_static_permittivity_in_r²SCAN_principal_values": [11.2, 11.2, 11.2], "r²SCAN": {"moments_and_shares": "within VASP's atomic spheres", "nearest_atoms_of_the_replaced_atom_Å": {"O": [1.92, 1.92, 1.92, 1.92, 1.92, 1.92]}, "by_charge": {"+2": {"no_atom_moved_in_this_functional": true, "nearest_atoms_Å": {"O": [1.97, 1.97, 1.97, 1.97, 1.97, 1.97]}, "guest_off_its_site_Å": 0.0, "largest_move_of_a_host_atom_Å": 0.11, "the_cell's_moment_μB": 0, "highest_filled_orbital": {"eV": -0.18, "percent_on_the_guest": 0}, "lowest_empty_orbital": {"eV": 3.71, "percent_on_the_guest": 79}}, "+1": {"nearest_atoms_Å": {"O": [2.0, 2.0, 2.07, 2.07, 2.08, 2.08]}, "guest_off_its_site_Å": 0.0, "largest_move_of_a_host_atom_Å": 0.16, "the_cell's_moment_μB": 1, "moment_on_the_guest_μB": 0.77, "highest_filled_orbital": {"eV": 3.44, "percent_on_the_guest": 78}, "lowest_empty_orbital": {"eV": 4.26, "percent_on_the_guest": 80}}, "0": {"nearest_atoms_Å": {"O": [2.1, 2.1, 2.1, 2.11, 2.17, 2.18]}, "guest_off_its_site_Å": 0.0, "largest_move_of_a_host_atom_Å": 0.27, "the_cell's_moment_μB": 2, "moment_on_the_guest_μB": 1.47, "highest_filled_orbital": {"eV": 4.06, "percent_on_the_guest": 81}, "lowest_empty_orbital": {"eV": 4.84, "percent_on_the_guest": 78}}, "-1": {"nearest_atoms_Å": {"O": [2.16, 2.16, 2.16, 2.19, 2.19, 2.19]}, "guest_off_its_site_Å": 0.15, "largest_move_of_a_host_atom_Å": 0.34, "the_cell's_moment_μB": 3, "moment_on_the_guest_μB": 1.86, "highest_filled_orbital": {"eV": 4.37, "percent_on_the_guest": 76}, "lowest_empty_orbital": {"eV": 5.3, "percent_on_the_guest": 6}}, "-2": {"nearest_atoms_Å": {"O": [2.14, 2.14, 2.14, 2.23, 2.23, 2.23]}, "guest_off_its_site_Å": 0.27, "largest_move_of_a_host_atom_Å": 0.39, "the_cell's_moment_μB": 2, "moment_on_the_guest_μB": 1.53, "highest_filled_orbital": {"eV": 4.42, "percent_on_the_guest": 22}, "lowest_empty_orbital": {"eV": 5.42, "percent_on_the_guest": 1}}}}, "HSE06": {"moments_and_shares": "Hirshfeld's and Voronoi's, in our DFT code", "nearest_atoms_of_the_replaced_atom_Å": {"O": [1.93, 1.93, 1.92, 1.93, 1.93, 1.93]}, "by_charge": {"+2": {"nearest_atoms_Å": {"O": [1.96, 1.96, 1.96, 1.96, 1.96, 1.96]}, "guest_off_its_site_Å": 0.0, "largest_move_of_a_host_atom_Å": 0.12, "the_cell's_moment_μB": 0, "highest_filled_orbital": {"eV": -0.19, "percent_on_the_guest": 0}, "lowest_empty_orbital": {"eV": 4.98, "percent_on_the_guest": 63}}, "+1": {"nearest_atoms_Å": {"O": [1.98, 1.98, 2.06, 2.06, 2.06, 2.06]}, "guest_off_its_site_Å": 0.0, "largest_move_of_a_host_atom_Å": 0.14, "the_cell's_moment_μB": 1, "moment_on_the_guest_μB": 0.77, "highest_filled_orbital": {"eV": 3.49, "percent_on_the_guest": 65}, "lowest_empty_orbital": {"eV": 5.7, "percent_on_the_guest": 64}}, "0": {"nearest_atoms_Å": {"O": [2.08, 2.09, 2.09, 2.09, 2.15, 2.16]}, "guest_off_its_site_Å": 0.0, "largest_move_of_a_host_atom_Å": 0.25, "the_cell's_moment_μB": 2, "moment_on_the_guest_μB": 1.5, "highest_filled_orbital": {"eV": 4.32, "percent_on_the_guest": 67}, "lowest_empty_orbital": {"eV": 6.38, "percent_on_the_guest": 55}}, "-1": {"nearest_atoms_Å": {"O": [2.17, 2.17, 2.17, 2.18, 2.18, 2.18]}, "guest_off_its_site_Å": 0.11, "largest_move_of_a_host_atom_Å": 0.32, "the_cell's_moment_μB": 3, "moment_on_the_guest_μB": 2.03, "highest_filled_orbital": {"eV": 4.81, "percent_on_the_guest": 56}, "lowest_empty_orbital": {"eV": 6.51, "percent_on_the_guest": 2}}, "-2": {"nearest_atoms_Å": {"O": [2.13, 2.13, 2.13, 2.22, 2.22, 2.22]}, "guest_off_its_site_Å": 0.27, "largest_move_of_a_host_atom_Å": 0.38, "the_cell's_moment_μB": 2, "moment_on_the_guest_μB": 1.61, "highest_filled_orbital": {"eV": 4.98, "percent_on_the_guest": 18}, "lowest_empty_orbital": {"eV": 6.59, "percent_on_the_guest": 0}}}}, "DD-RSH-CAM": {"moments_and_shares": "Hirshfeld's and Voronoi's, in our DFT code", "nearest_atoms_of_the_replaced_atom_Å": {"O": [1.92, 1.92, 1.92, 1.92, 1.92, 1.92]}, "by_charge": {"+2": {"nearest_atoms_Å": {"O": [1.96, 1.96, 1.96, 1.96, 1.96, 1.96]}, "guest_off_its_site_Å": 0.0, "largest_move_of_a_host_atom_Å": 0.13, "the_cell's_moment_μB": 0, "highest_filled_orbital": {"eV": -0.19, "percent_on_the_guest": 0}, "lowest_empty_orbital": {"eV": 6.92, "percent_on_the_guest": 63}}, "+1": {"nearest_atoms_Å": {"O": [1.98, 1.98, 2.05, 2.05, 2.05, 2.05]}, "guest_off_its_site_Å": 0.0, "largest_move_of_a_host_atom_Å": 0.14, "the_cell's_moment_μB": 1, "moment_on_the_guest_μB": 0.78, "highest_filled_orbital": {"eV": 3.54, "percent_on_the_guest": 66}, "lowest_empty_orbital": {"eV": 7.72, "percent_on_the_guest": 63}}, "0": {"nearest_atoms_Å": {"O": [2.09, 2.09, 2.09, 2.09, 2.16, 2.16]}, "guest_off_its_site_Å": 0.0, "largest_move_of_a_host_atom_Å": 0.25, "the_cell's_moment_μB": 2, "moment_on_the_guest_μB": 1.54, "highest_filled_orbital": {"eV": 4.42, "percent_on_the_guest": 68}, "lowest_empty_orbital": {"eV": 8.31, "percent_on_the_guest": 16}}, "-1": {"nearest_atoms_Å": {"O": [2.19, 2.19, 2.19, 2.2, 2.2, 2.2]}, "guest_off_its_site_Å": 0.02, "largest_move_of_a_host_atom_Å": 0.3, "the_cell's_moment_μB": 3, "moment_on_the_guest_μB": 2.21, "highest_filled_orbital": {"eV": 5.23, "percent_on_the_guest": 67}, "lowest_empty_orbital": {"eV": 8.36, "percent_on_the_guest": 0}}, "-2": {"nearest_atoms_Å": {"O": [2.15, 2.15, 2.15, 2.23, 2.23, 2.23]}, "guest_off_its_site_Å": 0.23, "largest_move_of_a_host_atom_Å": 0.38, "the_cell's_moment_μB": 2, "moment_on_the_guest_μB": 1.83, "highest_filled_orbital": {"eV": 5.63, "percent_on_the_guest": 12}, "lowest_empty_orbital": {"eV": 8.39, "percent_on_the_guest": 0}}}}}, "structure": {"host": {"relaxed_in": "r²SCAN", "relaxed_by": "our DFT code", "cell": {"a": 12.01}, "sites": [["Y", "24c", 0.125, 0, 0.25], ["Al", "16a", 0, 0, 0], ["Al", "24d", 0.375, 0, 0.25], ["O", "96h", 0.0307, 0.0504, 0.649]], "starting_structure": "a measured one from the Crystallography Open Database"}, "defect_in_r²SCAN": {"supercell_vectors_Å": [[6.005, 6.005, -6.005], [6.005, 6.005, 6.005], [6.005, -6.005, -6.005]], "the_16_nearest_atoms_from_the_guest_by_charge_Å": {"+2": [["O", -0.39, 0.6, 1.84], ["O", -0.6, -1.84, 0.39], ["O", 0.6, 1.84, -0.39], ["O", 0.39, -0.6, -1.84], ["O", -1.84, 0.39, -0.6], ["O", 1.84, -0.39, 0.6], ["Al", 0.02, -3.07, 1.53], ["Al", -1.53, -0.02, 3.07], ["Al", -3.07, 1.53, 0.02], ["Al", -0.02, 3.07, -1.53], ["Al", 1.53, 0.02, -3.07], ["Al", 3.08, -1.53, -0.02], ["Y", -3.11, -1.54, -0.02], ["Y", -0.02, -3.11, -1.53], ["Y", 1.54, 0.02, 3.11], ["Y", -1.54, -0.02, -3.11]], "+1": [["O", -1.86, 0.39, -0.62], ["O", 1.85, -0.39, 0.62], ["O", 0.38, -0.7, -1.92], ["O", 0.68, 1.92, -0.37], ["O", -0.38, 0.69, 1.92], ["O", -0.68, -1.93, 0.37], ["Y", 0.02, 3.07, 1.52], ["Al", 1.52, 0.0, -3.07], ["Al", -1.52, 0.0, 3.08], ["Y", -0.02, -3.08, -1.52], ["Al", 0.0, 3.08, -1.52], ["Al", 3.07, -1.53, -0.01], ["Al", -3.07, 1.53, 0.02], ["Al", 0.0, -3.08, 1.53], ["Y", 3.07, 1.54, 0.01], ["Y", -3.08, -1.54, -0.01]], "0": [["O", -0.39, 0.72, 1.94], ["O", 1.94, -0.38, 0.71], ["O", 0.39, -0.72, -1.94], ["O", -1.95, 0.38, -0.71], ["O", 0.77, 2.0, -0.38], ["O", -0.77, -2.0, 0.38], ["Y", 0.03, 3.04, 1.5], ["Y", 3.03, 1.52, 0.02], ["Y", -0.03, -3.05, -1.5], ["Y", -3.04, -1.52, -0.01], ["Y", 1.52, 0.02, 3.06], ["Y", -1.52, -0.01, -3.07], ["Al", 1.52, 0.0, -3.08], ["Al", -1.52, 0.0, 3.08], ["Al", 3.08, -1.52, 0.01], ["Al", -3.08, 1.52, 0.0]], "-1": [["O", 0.55, -0.71, -1.97], ["O", -1.96, 0.56, -0.71], ["O", -0.71, -1.96, 0.56], ["O", -0.31, 0.8, 2.01], ["O", 2.02, -0.3, 0.8], ["O", 0.8, 2.02, -0.31], ["Y", 0.05, -2.9, -1.4], ["Y", -1.4, 0.05, -2.9], ["Y", -2.91, -1.4, 0.05], ["Al", 0.09, -3.05, 1.63], ["Al", 1.63, 0.09, -3.05], ["Al", -3.05, 1.63, 0.09], ["Al", 3.15, -1.43, 0.09], ["Al", -1.43, 0.09, 3.15], ["Al", 0.09, 3.15, -1.43], ["Y", 1.58, 0.09, 3.08]], "-2": [["O", 0.75, -0.62, -1.9], ["O", -1.9, 0.75, -0.62], ["O", -0.62, -1.9, 0.75], ["O", -0.25, 0.84, 2.05], ["O", 2.05, -0.25, 0.84], ["O", 0.84, 2.05, -0.25], ["Y", -1.3, 0.08, -2.73], ["Y", 0.08, -2.73, -1.3], ["Y", -2.73, -1.3, 0.08], ["Al", 1.74, 0.19, -3.01], ["Al", 0.19, -3.01, 1.74], ["Al", -3.02, 1.74, 0.19], ["Al", 3.21, -1.36, 0.16], ["Al", 0.16, 3.21, -1.36], ["Al", -1.36, 0.16, 3.22], ["Y", 1.64, 0.14, 3.13]]}}}, "notes": {"on all the methods": ["Charges from +2 to −2 were calculated, in a supercell of 80 atoms whose images lie 10.4 Å apart. There, at one mean-value k-point, away from Γ, VASP relaxed 65 defect structures with PBEsol, and then, with r²SCAN, the best at each charge that the defect held. A relaxation stops, often at its first step in the second functional, once it is predicted to gain under 4 meV more in the first or 8 meV in the second (16 after its first step), and that gain is counted. One that runs out of steps may have up to 50 meV left. The size correction (after Kumagai and Oba) uses a static permittivity of 11.2. Of the structures in PBEsol, 20 began from random distortions on the reported site, at charges of +2, +1, 0, −1 and −2. Where PBEsol left other forms near the best there, the lowest few were relaxed in r²SCAN too. Last, two in PBEsol began from the best structure of a nearby charge. That stage found no clearly lower state that is counted. Each of two sites of Al had its own search through the charges. The numbers here are for the site Al1, on which the defect costs least in r²SCAN, to within 0.05 eV, at a charge of 0.", "The levels on the other site are only for information, and are from r²SCAN's energies in the first supercell, counted from HSE06's valence-band top. On Al2 it costs 0.89 eV more in mid-gap, and has (+2/+1) at 4.02 eV; (+1/0) at 4.88 eV; (0/−1) at 5.95 eV.", "Only the nearest neighbours are listed, so longer bonds may be left out.", "An element's sites are numbered in the order in which the structure lists them.", "Every value leaves out spin–orbit coupling, which in r²SCAN hardly changes the host's gap.", "The host was relaxed with its symmetry kept. On a coarser k-mesh that both codes took, VASP's gap with the supercell's PAW files differs from our DFT code's in HSE06 by +0.012 eV (+0.2%).", "DD-RSH-CAM's share of exact exchange comes from the electronic permittivity in r²SCAN, and wasn't made self-consistent. Fitted to the screening in the random-phase approximation on r²SCAN's bands, its inverse range is 1.45 Å⁻¹.", "The search can still miss a lower structure. In 91 settled defects of a random sample, twelve further random starting structures at each charge that they held lowered the least energy at some Fermi level by over 0.1 eV in 11, in r²SCAN's first supercell. The median of those falls was 0.4 eV (17% of the gap), and the largest 1.9 eV. Counting unstable charges too, 27 of 424 states fell by over 0.1 eV. This record's values include no such further random structures.", "To scale any error here, 0.1 eV is 1.6% of this crystal's gap in HSE06. The tests and other runs of ours that the methods' notes cite mostly used earlier builds of the programs."], "on r²SCAN": ["Aligned by the mean electrostatic potential, HSE06's valence-band top lies 0.83 eV below r²SCAN's, and its conduction-band bottom 0.31 eV above r²SCAN's, whose gap is 5.12 eV with the supercell's settings. Unless it is said below, a deep level stays put while those edges move, so its depth changes by that edge's shift.", "With r²SCAN, VASP also relaxed the states that are stable or nearly so in a larger supercell, of 160 atoms whose images lie 12.0 Å apart, and corrected them likewise. That changed their energies by −0.01 eV at +2, −0.02 eV at +1, −0.04 eV at 0, −0.06 eV at −1 and −0.07 eV at −2. The results include those changes, while the structures and the relaxation that follows a capture are the first cell's. Any other charge takes the change of the nearest one that was repeated. Counting from the valence-band top, the first cell alone gave (+2/+1) at 3.95 eV; (+1/0) at 4.87 eV; (0/−1) at 5.70 eV; (−1/−2) at 6.18 eV.", "At a charge of +2, it has 6 O at 1.97 Å, where Al had 6 O at 1.92 Å. At a charge of +1, with one unpaired electron and 84% of the atoms' spin on one Nb, it has 6 O at 2.00 to 2.08 Å, where Al had 6 O at 1.92 Å. At a charge of 0, with two unpaired electrons and 88% of the atoms' spin on one Nb, it has 6 O at 2.10 to 2.18 Å, where Al had 6 O at 1.92 Å. At a charge of −1, with three unpaired electrons and 78% of the atoms' spin on one Nb, it has 6 O at 2.16 to 2.19 Å, where Al had 6 O at 1.92 Å. At a charge of −2, with two unpaired electrons and 90% of the atoms' spin on one Nb, it has 6 O at 2.14 to 2.23 Å, where Al had 6 O at 1.92 Å, and lies 0.3 Å off the site.", "Of that relaxation, 0.42 eV is the correction for the cell's size, mostly for the ions' polarisation beyond it. The motion and its forces are only those within the cell. By the forces that set off that motion, the phonons' mean energy is 83 meV, and so the Huang–Rhys factor is 14. That makes the band 0.73 eV wide at half its height in the cold, and 0.76 eV at 300 K. The two states' parabolas cross 1.6 eV up, which is the classical barrier to capture without light. Any error in HSE06's gap passes into these energies. Stiff modes rule the phonons' mean energy, so the Huang–Rhys factor is a lower bound. This isn't the light of a transition within Nb's own d or f shells, which wasn't calculated. The hole is taken from its band's edge, though by this method it first traps itself in this crystal, by 0.66 eV, which would lower the zero-phonon line by as much. In our tests of an earlier version of this method in GaN, emission peaks were 0.15 to 0.9 eV too low, or 4 to 26% of its gap.", "Where Nb has a partly filled d or f shell, its levels are less sure, since r²SCAN misplaces such a shell. That near the conduction-band bottom, and at so high a charge, (−1/−2) may not lie in the gap at all, given the error of the correction for the cell's size.", "O₂ is taken as no richer than at 1000 K and 1 bar, and all else is at 0 K. With the Fermi level less than 3.39 eV above the valence-band top its energy is below zero, so it would form until it had pushed the Fermi level back.", "The level (−1/−2) lies inside r²SCAN's own conduction band, and would leave the gap if it moved with that edge to HSE06's. By this method, the last electron at a charge of −2 is bound hardly more deeply, if at all, than one that traps itself in the perfect crystal, which gains perhaps 0.25 eV with its self-interaction avoided. So it may belong or pass to the host, and that charge may not be stable. HSE06 often makes so wide a gap too narrow, by a few tenths of an eV or, in the widest, by over 2 eV, so levels may lie further from one edge or both than is given, and one just inside the true gap may be missed. The edges' error also passes into the formation energies of charged states, and of those with a shallow or localised carrier.", "The chemical potentials rest on energies at 0 K in r²SCAN, by our DFT code, of the elements, the host and any competing phases, each relaxed within its symmetry and searched for lower magnetic states in small cells. Those phases were picked from lists of known and predicted crystals by earlier calculations and learned potentials' estimates, so one may have been missed. Unmeasured cells that seem to be only the host with a little of the guest weren't counted.", "The formation energy depends only on the difference between the two chemical potentials, and other pairs may give the same.", "The potentials depend on a compound of which our lists have no measured structure. If it isn't really so stable, the defect would usually cost less."], "on HSE06": ["Our DFT code then relaxed the perfect cell and five of the defect's structures in HSE06, on the same lattice. The perfect cell's atoms moved by up to 0.01 Å, which gained 0.02 eV, and the defect's structures were given the same moves beforehand. The valence-band top and the gap of 6.28 eV are HSE06's by our DFT code for the crystal's own cell, whose atoms were relaxed likewise, but on a k-mesh and with its symmetry kept. That widened the gap by 0.03 eV.", "At each structure's end our DFT code searched for a lower electronic state, with the net spin free. The atoms were held in that search, so it can miss a state that is lower only once they have moved. For the states that count it found none more than 0.03 eV lower.", "With r²SCAN, VASP also relaxed the states that are stable or nearly so in a larger supercell, of 160 atoms whose images lie 12.0 Å apart, and corrected them likewise. That changed their energies by −0.01 eV at +2, −0.02 eV at +1, −0.04 eV at 0, −0.06 eV at −1 and −0.07 eV at −2. HSE06 wasn't run in that cell, and its energies at those charges are given the same changes. Any other charge takes the change of the nearest one that was repeated.", "As the Fermi level rises through the gap, the defect's charge goes from +2 to +1, then 0, then −1, then −2. (+2/+1) lies 3.75 eV above the valence-band top and 2.53 eV below the conduction-band bottom. (+1/0) lies 4.79 eV above the valence-band top and 1.50 eV below the conduction-band bottom. (0/−1) lies 5.75 eV above the valence-band top and 0.54 eV below the conduction-band bottom. (−1/−2) lies 6.21 eV above the valence-band top and 0.07 eV below the conduction-band bottom.", "At a charge of +2, it has 6 O at 1.96 Å, where Al had 6 O at 1.93 Å. At a charge of +1, with one unpaired electron and 76% of the atoms' spin on one Nb, it has 6 O at 1.98 to 2.06 Å, where Al had 6 O at 1.93 Å. At a charge of 0, with two unpaired electrons and 75% of the atoms' spin on one Nb, it has 6 O at 2.08 to 2.16 Å, where Al had 6 O at 1.93 Å. At a charge of −1, with three unpaired electrons and 68% of the atoms' spin on one Nb, it has 6 O at 2.17 Å, where Al had 6 O at 1.93 Å. At a charge of −2, with two unpaired electrons and 78% of the atoms' spin on one Nb, it has 6 O at 2.13 to 2.22 Å, where Al had 6 O at 1.93 Å, and lies 0.3 Å off the site.", "The defect's own relaxation in HSE06 gained 0.01 eV at +2, 0.03 eV at +1, 0.03 eV at 0, 0.02 eV at −1 and 0.01 eV at −2.", "At a charge of +1 the defect can capture a hole from the valence-band top, which frees 3.75 eV. The atoms then move, by 1.4 amu^½ Å in mass-weighted distance, and give 1.16 eV to phonons, so the emission peaks at 2.59 eV. Of that relaxation, 0.43 eV is the correction for the cell's size, mostly for the ions' polarisation beyond it. The motion and its forces are only those within the cell. By the forces that set off that motion, the phonons' mean energy is 85 meV, and so the Huang–Rhys factor is 14. That makes the band 0.74 eV wide at half its height in the cold, and 0.77 eV at 300 K. The two states' parabolas cross 1.4 eV up, which is the classical barrier to capture without light. Any error in HSE06's gap passes into these energies. Stiff modes rule the phonons' mean energy, so the Huang–Rhys factor is a lower bound. This isn't the light of a transition within Nb's own d or f shells, which wasn't calculated. This hybrid's light, as it's calculated here, wasn't checked against measurement.", "Where Nb has a partly filled d or f shell, its levels are less sure, since its starting structures and spins come from semilocal functionals, and a hybrid too can misplace such a shell. That near the conduction-band bottom, and at so high a charge, (−1/−2) may not lie in the gap at all, given the error of the correction for the cell's size.", "In the study in r²SCAN, the last electron at a charge of −2 is bound hardly more deeply, if at all, than one that traps itself in the perfect crystal, which gains perhaps 0.25 eV with its self-interaction avoided. So it may belong or pass to the host, and that charge may not be stable. HSE06 often makes so wide a gap too narrow, by a few tenths of an eV or, in the widest, by over 2 eV, so levels may lie further from one edge or both than is given, and one just inside the true gap may be missed."], "on DD-RSH-CAM": ["Our DFT code then relaxed the perfect cell and five of the defect's structures in DD-RSH-CAM, on the same lattice. The perfect cell's atoms moved by up to 0.02 Å, which gained 0.08 eV, and the defect's structures were given the same moves beforehand. The valence-band top and the gap of 8.08 eV are DD-RSH-CAM's by our DFT code for the crystal's own cell, whose atoms were relaxed likewise, but on a k-mesh and with its symmetry kept. That widened the gap by 0.01 eV. DD-RSH-CAM's share of exact exchange falls from 100% at short range to 29% at long range, which is the inverse of the crystal's electronic permittivity, and is half way between at 0.3 Å.", "At each structure's end our DFT code searched for a lower electronic state, with the net spin free. The atoms were held in that search, so it can miss a state that is lower only once they have moved. For the states that count it found none more than 0.03 eV lower.", "With r²SCAN, VASP also relaxed the states that are stable or nearly so in a larger supercell, of 160 atoms whose images lie 12.0 Å apart, and corrected them likewise. That changed their energies by −0.01 eV at +2, −0.02 eV at +1, −0.04 eV at 0, −0.06 eV at −1 and −0.07 eV at −2. DD-RSH-CAM wasn't run in that cell, and its energies at those charges are given the same changes. Any other charge takes the change of the nearest one that was repeated.", "As the Fermi level rises through the gap, the defect's charge goes from +2 to +1, then 0, then −1, then −2. (+2/+1) lies 4.75 eV above the valence-band top and 3.33 eV below the conduction-band bottom. (+1/0) lies 5.89 eV above the valence-band top and 2.19 eV below the conduction-band bottom. (0/−1) lies 6.94 eV above the valence-band top and 1.14 eV below the conduction-band bottom. (−1/−2) lies 7.60 eV above the valence-band top and 0.48 eV below the conduction-band bottom.", "That puts (+2/+1) 2.32 eV, (+1/0) 1.40 eV, (0/−1) 0.58 eV and (−1/−2) 0.08 eV below HSE06's conduction-band bottom.", "At a charge of +2, it has 6 O at 1.96 Å, where Al had 6 O at 1.92 Å. At a charge of +1, with one unpaired electron and 77% of the atoms' spin on one Nb, it has 6 O at 1.98 to 2.05 Å, where Al had 6 O at 1.92 Å. At a charge of 0, with two unpaired electrons and 77% of the atoms' spin on one Nb, it has 6 O at 2.09 to 2.16 Å, where Al had 6 O at 1.92 Å. At a charge of −1, with three unpaired electrons and 74% of the atoms' spin on one Nb, it has 6 O at 2.20 Å, where Al had 6 O at 1.92 Å. At a charge of −2, with two unpaired electrons and 74% of the atoms' spin on one Nb, it has 6 O at 2.15 to 2.23 Å, where Al had 6 O at 1.92 Å.", "The defect's own relaxation in DD-RSH-CAM gained 0.04 eV at +2, 0.05 eV at +1, 0.04 eV at 0, 0.11 eV at −1 and 0.04 eV at −2.", "At a charge of +1 the defect can capture a hole from the valence-band top, which frees 4.75 eV. The atoms then move, by 1.4 amu^½ Å in mass-weighted distance, and give 1.24 eV to phonons, so the emission peaks at 3.51 eV. Of that relaxation, 0.44 eV is the correction for the cell's size, mostly for the ions' polarisation beyond it. The motion and its forces are only those within the cell. By the forces that set off that motion, the phonons' mean energy is 88 meV, and so the Huang–Rhys factor is 14. That makes the band 0.78 eV wide at half its height in the cold, and 0.80 eV at 300 K. The two states' parabolas cross 2.5 eV up, which is the classical barrier to capture without light. Any error in DD-RSH-CAM's gap passes into these energies. Stiff modes rule the phonons' mean energy, so the Huang–Rhys factor is a lower bound. This isn't the light of a transition within Nb's own d or f shells, which wasn't calculated. This hybrid's light, as it's calculated here, wasn't checked against measurement.", "Where Nb has a partly filled d or f shell, its levels are less sure, since its starting structures and spins come from semilocal functionals, and a hybrid too can misplace such a shell.", "In the study in r²SCAN, the last electron at a charge of −2 is bound hardly more deeply, if at all, than one that traps itself in the perfect crystal, which gains perhaps 0.25 eV with its self-interaction avoided. So it may belong or pass to the host, and that charge may not be stable. In our tests on oxides of Zn, Cd or main-group metals, DD-RSH-CAM's gap was usually wider than the measured one, in nine of them by 0.7 eV on average. So this gap may be too wide, and levels may lie nearer one edge or both than is given."]}, "run_times": ["HSE06 single point, with a search for lower states, in our DFT code, 2 runs (80 atoms): 164 to 205 s each on 8 vCPUs (AMD EPYC, Intel Xeon).", "HSE06 relaxation, with a search for lower states, in our DFT code, 6 runs (80 atoms): 130 to 2,445 s each on 8 vCPUs (AMD EPYC, Intel Xeon).", "HSE06 band edges of the host in our DFT code (80 atoms): 66 s on 16 vCPUs (AMD EPYC).", "HSE06 relaxation of the host's own cell in our DFT code (80 atoms): 94 s on 8 vCPUs (AMD EPYC).", "HSE06 band edges of the host in our DFT code (80 atoms): 434 s on 8 vCPUs (Intel Xeon).", "DD-RSH-CAM single point, with a search for lower states, in our DFT code, 2 runs (80 atoms): 325 to 552 s each on 8 vCPUs (AMD EPYC, Intel Xeon).", "DD-RSH-CAM relaxation, with a search for lower states, in our DFT code, 6 runs (80 atoms): 237 to 2,849 s each on 8 vCPUs (AMD EPYC, Intel Xeon).", "DD-RSH-CAM band edges of the host in our DFT code (80 atoms): 80 s on 16 vCPUs (AMD EPYC).", "DD-RSH-CAM relaxation of the host's own cell in our DFT code (80 atoms): 570 s on 8 vCPUs (Intel Xeon).", "DD-RSH-CAM band edges of the host in our DFT code (80 atoms): 540 s on 8 vCPUs (Intel Xeon).", "HSE06 single point of a reference in our DFT code, 2 runs (1 atoms): 11 to 20 s each on 8 vCPUs (AMD EPYC).", "r²SCAN single point, with a search for lower states, in our DFT code, 6 runs (80 atoms): 50 to 229 s each on 8 vCPUs (Intel Xeon).", "r²SCAN single point of a reference in our DFT code, 2 runs (1 atoms): 3 to 5 s each on 8 vCPUs (AMD EPYC).", "G₀W₀ of the host in our DFT code (80 atoms): 156 s on 16 vCPUs (Intel Xeon).", "G₀W₀ of a doped supercell in our DFT code (80 atoms): 51 s on 16 vCPUs (AMD EPYC)."]}